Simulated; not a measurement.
{"formula": "C22H18O8Zn", "space_group": "C2", "property": "effective masses", "method": {"name": "r²SCAN+rVV10 without spin–orbit coupling or phonons, as the bare bands' conductivity masses, averaged over each edge's carriers at 300 K", "program": "The DFT code and BoltzTraP2 26.3.1"}, "notes": ["A carrier's mass is the harmonic mean over directions.", "The distance to the next band is the least at one k-point, among the states within 0.1 eV of the edge.", "Values are capped at 50 mₑ. A heavier mass is only rough, and the interpolation's noise can make it far too light.", "Coordinates of k are in the reciprocal axes of the conventional cell.", "The remaining notes are on the crystal's structure and ground state.", "In a crystal of molecules, the gap in r²SCAN+rVV10 was typically 35 to 45% narrower than by G₀W₀ in our tests."], "structure": {"cell": {"a": 15.258, "b": 5.462, "c": 11.689, "beta": 95.84}, "sites": [["Zn", "2a", 0, -0.0092, 0], ["H", "4c", 0.0115, 0.6781, 0.72], ["H", "4c", 0.0252, 0.0353, 0.5953], ["H", "4c", 0.0597, 0.6022, 0.119], ["H", "4c", 0.1197, 0.3411, 0.5094], ["H", "4c", 0.1408, 0.7733, 0.0881], ["H", "4c", 0.1503, 0.5269, 0.3046], ["H", "4c", 0.1646, 0.1707, 0.1777], ["H", "4c", 0.2037, 0.2221, 0.9413], ["H", "4c", 0.2189, 0.8354, 0.4403], ["C", "4c", 0.0621, 0.3248, 0.8688], ["C", "4c", 0.0822, 0.6784, 0.7423], ["C", "4c", 0.0963, 0.0328, 0.6149], ["C", "4c", 0.1191, 0.5055, 0.8189], ["C", "4c", 0.1339, 0.8532, 0.6923], ["C", "4c", 0.1486, 0.2023, 0.5679], ["C", "4c", 0.2122, 0.5044, 0.8472], ["C", "4c", 0.2272, 0.8507, 0.7222], ["C", "4c", 0.221, 0.5285, 0.3277], ["C", "4c", 0.2407, 0.1997, 0.5971], ["C", "4c", 0.2354, 0.174, 0.1999], ["O", "4c", 0.0202, 0.3387, 0.1458], ["O", "4c", 0.0778, 0.7702, 0.0985], ["O", "4c", 0.0993, 0.1509, 0.9306], ["O", "4c", 0.2506, 0.3376, 0.9224]], "relaxed_in": "r²SCAN+rVV10", "starting_structure": "a measured one from the Crystallography Open Database"}, "values": {"electron_mass_mₑ": 4.1, "electron_masses_by_direction_mₑ": {"along b": 1.5, "at 21° from [10−1]": 18, "at 6° from [101]": "over 50"}, "electron_density_of_states_mass_mₑ": 7.8, "effective_density_of_conduction_states_at_300_K_per_cm3": 5.4e+20, "conduction_bottom_at": "near k = (0, 0.54, 0.5)", "distance_to_the_next_conduction_band_eV": 0.01, "hole_mass_mₑ": 4.2, "hole_masses_by_direction_mₑ": {"along b": 1.4, "at 16° from the normal to the ab plane": "over 50", "at 16° from a": "over 50"}, "hole_density_of_states_mass_mₑ": 11, "effective_density_of_valence_states_at_300_K_per_cm3": 9e+20, "valence_top_at": "near k = (0.63, 0.47, 0.38)", "distance_to_the_next_valence_band_eV": 0.01}, "ground_state": {"method": "r²SCAN+rVV10", "program": "dft", "energy_above_hull_meV_per_atom": 152, "magnetic_order": "none"}, "notes_on_the_results": {"notes": ["The conduction band comes within 0.02 eV of its bottom at a point near k = (0.63, 0.47, 0.38) too.", "Electrons, whose edge lies at a point near k = (0, 0.54, 0.5): 1.49 mₑ along b, 17.5 at 21° from [10−1] and 95 at 6° from [101], with a harmonic mean of 4.07. Their band comes within 0.02 eV of that edge at a point near k = (0.63, 0.47, 0.38), where the gap counts as direct. Their density-of-states mass, with all bands and valleys, is 7.78 mₑ. At the edge's own wavevector, the next band lies 0.07 eV higher. Among the states within 0.1 eV of the edge, that vertical distance falls to about 0.01 eV.", "Holes, whose edge lies at a point near k = (0.63, 0.47, 0.38): 1.44 mₑ along b, 91 at 16° from the normal to the ab plane and 540 at 16° from a, with a harmonic mean of 4.24. Their density-of-states mass, with all bands and valleys, is 10.9 mₑ. At the edge's own wavevector, the next band lies 0.02 eV lower. Among the states within 0.1 eV of the edge, that vertical distance falls to about 0.01 eV.", "The remaining notes are on the crystal's structure and ground state.", "Its volume ends 10% smaller and its cell's c ends 8% shorter than in the measured structure from which it began. The calculation leaves out thermal and zero-point expansion."], "on_the_method": {"known_error": "We have no test on crystals of molecules or on bands as narrow as its electrons' and holes', whose masses depend strongly on the functional, and whose real carriers often hop as small polarons."}}, "run_times": {"this_property": ["r²SCAN+rVV10 single point with band energies, 6 runs (49 atoms, 24 k-points): from 10 s (bands at 2 k-points) to 79 s (bands at 320 k-points) on 16 vCPUs (AMD EPYC), summing to 4.6 min.", "BoltzTraP2, band interpolation and Boltzmann transport (49 atoms, 4 bands, 409 irreducible k-points): 4 s on 4 vCPUs (AMD EPYC).", "Together these used 73 vCPU-minutes."]}}